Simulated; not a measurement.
{"formula": "Ba2AuZn3Ge4", "space_group": "P-4m2", "property": "Bader charges", "method": {"name": "r²SCAN, with Bader's analysis of the density", "program": "our DFT code", "known_error": "In our tests on over 100 crystals, our DFT code's and VASP's mean charges of an element differed by 0.01 e in the median, and by about 0.3 e at most, in perchlorates, where our DFT code's match a calculation with all the electrons."}, "notes": ["Sites are numbered by element in the order of the structure's list, and are given only where an element's atoms differ by 0.05 e or more.", "A Bader charge is not an oxidation state: in a salt it's usually smaller, and in an alloy it also counts how the atoms share the space.", "Our own script averages the atoms' charges, and gives any maximum of the density on a bond between two like atoms of a non-metal or metalloid to those atoms.", "Electrons between the atoms, as in an electride, count as an atom's unless the density has a maximum there.", "The values leave out spin–orbit coupling."], "structure": {"cell": {"a": 4.527, "c": 10.69}, "sites": [["Ba", "2g", 0, 0.5, 0.2496], ["Au", "1a", 0, 0, 0], ["Zn", "1b", 0.5, 0.5, 0], ["Zn", "2g", 0, 0.5, 0.6274], ["Ge", "1c", 0.5, 0.5, 0.5], ["Ge", "1d", 0, 0, 0.5], ["Ge", "2g", 0, 0.5, 0.8704]], "relaxed_in": "r²SCAN", "starting_structure": "a calculated one from the Alexandria database"}, "values": {"mean_charges_e": {"Ba": 1.25, "Au": -0.76, "Zn": 0.09, "Ge": -0.5}, "charges_of_unlike_sites_e": {"Zn1": 0.22, "Zn2": 0.02, "Ge1": -0.54, "Ge2": -0.52, "Ge3": -0.47}, "mean_basin_volumes_Å3": {"Ba": 25.4, "Au": 24.7, "Zn": 16.9, "Ge": 23.2}}, "ground_state": {"method": "r²SCAN", "program": "our DFT code", "energy_above_hull_meV_per_atom": 41, "magnetic_order": "none"}, "run_times": {"this_property": ["Our DFT code, r²SCAN single point with Bader charges (10 atoms, 384 k-points): 35 s on 4 vCPUs (AMD EPYC)."]}}